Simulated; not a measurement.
{"step": "Hf(NH2)Cl4* + H* → Hf(NH2)Cl3* + HCl*", "face": "HfN(100)", "about": "Part of a network of reactions for the thermal atomic layer deposition of HfN on itself. The slab was cut from the crystal at rev-vdW-DF2's lattice (a = 4.529 Å), and is 6.9 Å thick, with its lowest 50% of atoms held and Hf and N outermost. In rev-vdW-DF2 it had the lowest surface energy of 6 endings with the film's own formula, of 6 low-index faces that aren't polar, each in its smallest cell. In rev-vdW-DF2's tests of this slab with Cl, CO and an adatom, a finer k-mesh than the energies' moved an energy of adsorption by up to 0.02 eV (1.1%), a wider cell (where the site was the same) by 0.01 eV (0.6%), and more held layers by 0.07 eV (3.0%), where the percentages are of those energies' mean size. Its low work function can bring the program's warning of density in the vacuum, but 7.5 Å more vacuum moved the energies of NH₃, NH₂ and Br by at most 0.001 eV (0.1% of their binding). Vibrations are taken on a rigid slab, so by the reduced mass the stretch of a bond to one of its N, other than H's, can be a quarter or more too low.", "method": "Plane-wave PAW DFT in our DFT code. rev-vdW-DF2 made the structures and vibrations, from starts that learned potentials proposed, and r²SCAN+rVV10, optB88-vdW and RPBE are single points on those structures. optB88-vdW is close kin to rev-vdW-DF2, so their agreement shows little, and RPBE has no dispersion, so it binds large fragments too weakly. A star marks what is adsorbed. Each fragment is alone in its cell on a clean face, where a film that grows is crowded and rough. Energies are electronic, with no zero-point energy unless they say so. The slab is Hf40N40, with its lowest 40 atoms held, in a cell of 1.03 nm² by 25 Å, with a dipole correction. Its k-mesh is 2×2 shifted for structures and 3×3 for energies, which are extrapolated from a Gaussian smearing of 0.2 eV. Each energy had a search for lower electronic states. rev-vdW-DF2's also tested for a magnet, and the other methods have spin only where it found one. Wavenumbers are with the slab held still, so by the reduced mass the stretch of a bond to one of its atoms is too low, by up to about half where that atom is much the lighter. Reactants and products are each at their lowest found, and apart, from runs that aren't among those timed here. Atoms count as bonded within 1.22 times the sum of their covalent radii plus 0.1 Å, and hollows of different stacking aren't told apart.", "search": "The learned potential PET-MAD began 36 scans and 80 guesses with the bonds half made, and refined the lowest. Another learned potential climbed from 32 copies of the lowest tops. DFT tried 1 of the lowest paths, and a lower one may exist. Moves between sites and conformers are taken to be faster than the step. One calculator jumped between all these structures, which is the likely cause of any warning on its trajectory's energy.", "known_errors": ["Against 15 barriers of small molecules on Ru, Rh, Ir and NiAl, derived from measurements (three are those of functionals that match molecular beams, one of them RPBE), the mean absolute error was 0.41 eV (46% of the mean size) in rev-vdW-DF2, 0.50 (55%) in r²SCAN+rVV10, 0.35 (39%) in optB88-vdW and 0.16 (18%) in RPBE. On average rev-vdW-DF2 put the 7 from the gas 0.56 eV (77%) too low, the 5 splittings on the surface 0.29 eV (31%) too low and the 3 recombinations 0.28 eV (22%) too high. In rev-vdW-DF2, 29 differences between them of over 0.2 eV (0.87 on average) were 58% off, and 86% had the right sign. So rev-vdW-DF2 missed our pass mark (0.2 eV and 25%, with differences under 50% off and 85% right in sign). RPBE met it. Trends between faces are barely tested. No measured case had a halogen, a precursor or a large ligand, or was on Mo or a silicide.", "In all 26 whole reactions that were checked against tabulated enthalpies (of metal halides, carbonyls and RuO₄), all four methods put the way from the gaseous precursor to the film too far uphill, by a mean 1.6 to 1.9 eV a molecule (47% to 57% of the mean size). Their spread doesn't show this error, and how it's shared among the steps is unknown.", "A random 162 steps were searched again on PET-MAD alone, about three times as hard and from another seed. In rev-vdW-DF2 its top was over 0.1 eV lower (about 14% of a typical barrier) in 24, and that much higher in 11. Only 10 of the lower ones were converged saddles that lead to the products, and those were at most 0.5 eV lower.", "As a test of the program alone, VASP made r²SCAN+rVV10 single points on the same structures for 1099 steps of smaller fragments without spin. Its barriers differed from our DFT code's by a mean 0.004 eV (0.6% of their mean size), and by at most 0.03."], "outcome": "On the lowest proposed path DFT couldn't converge this step's saddle, so the barrier is only an estimate, which may be too high or too low. The top is no stationary point: DFT relaxed it with its reacting coordinates held where PET-MAD's path was highest, and with springs on any other bond within the adsorbate that was about to part. ", "in_rev-vdW-DF2": {"apart": {"Hf(NH2)Cl4*": "Hf to 4 Hf and 1 N; Cl to 1 Hf (×3); N to 1 Hf", "H*": "H to 1 Hf", "Hf(NH2)Cl3*": "Hf to 4 Hf and 1 N; Cl to 1 Hf (×3); N to 1 Hf"}, "at_the_top": {"bonds_to_the_slab_Å": {"Hf1–N(s)": [2.1], "Hf1–Hf(s)": [3.14, 3.15, 3.18, 3.19], "Cl2–Hf(s)": [2.64], "Cl3–Hf(s)": [2.74], "Cl4–Hf(s)": [2.63], "Cl5–Hf(s)": [2.63], "N6–Hf(s)": [2.29]}, "own_bonds_Å": {"Hf1–Cl2": 2.51, "Hf1–Cl4": 2.5, "Hf1–Cl5": 2.49, "Hf1–N6": 2.16, "N6–H7": 1.03, "N6–H8": 1.02, "Cl3–H9": 1.41}, "bader_charge_e": -1.07, "bader_charges_e": {"Hf1": 1.96, "Cl2": -0.71, "Cl3": -0.41, "Cl4": -0.71, "Cl5": -0.7, "N6": -1.34, "H7": 0.35, "H8": 0.38, "H9": 0.11}, "work_function_eV": {"clean": 2.87, "with_it": 3.48}, "d_band_centre_of_the_bonded_atoms_when_clean_eV": 1.44, "moment_of_the_cell_μB": 0.47, "largest_move_of_a_slab_atom_Å": 0.13, "wavenumbers_cm-1": "102i 62 69 86 90 108 118 145 164 166 169 174 188 204 268 278 284 335 362 505 537 648 687 1146 1489 3341 3415"}}, "notes": ["HCl* has no energy, as it relaxed to Cl* + H*."], "doubts": ["Some of these results are doubtful; see the notes after them."], "notes_on_the_results": {"doubts": ["No minimum was found for HCl on this face, so the barrier leaves out the products. With HCl as a gas they lie 2.44 eV above the reactants in rev-vdW-DF2, and 0.40 eV above this top, so freeing it takes at least that much more."]}, "run_times": ["a search for a fragment's poses with the learned potential PET-MAD (88 atoms): 406 s on 16 vCPUs (AMD EPYC).", "a search for a step's saddles with the learned potential PET-MAD (89 atoms): 2,584 s on 16 vCPUs (AMD EPYC).", "rev-vdW-DF2 search for a saddle and its ends in our DFT code, with the learned potential PET-MAD choosing the steps (89 atoms): 3,967 s on 16 vCPUs (AMD EPYC).", "rev-vdW-DF2 relaxation of a slab in our DFT code (80 atoms): 41 s on 16 vCPUs (AMD EPYC).", "rev-vdW-DF2 single point on a slab in our DFT code, with a search for lower electronic states, 3 runs (80 to 89 atoms): 50 to 1,722 s each on 16 vCPUs (AMD EPYC, Intel Xeon).", "r²SCAN+rVV10 single point on a slab in our DFT code, with a search for lower electronic states, 2 runs (80 to 89 atoms): 185 to 785 s each on 16 vCPUs (AMD EPYC).", "optB88-vdW single point on a slab in our DFT code, with a search for lower electronic states, 2 runs (80 to 89 atoms): 68 to 1,384 s each on 16 vCPUs (AMD EPYC, Intel Xeon).", "RPBE single point on a slab in our DFT code, with a search for lower electronic states, 2 runs (80 to 89 atoms): 60 to 1,613 s each on 16 vCPUs (AMD EPYC, Intel Xeon).", "searches for saddles and their ends with a learned potential, and not DFT (89 atoms): 37 s on one shared H100.", "rev-vdW-DF2 force constants of an adsorbate by finite differences in our DFT code, 2 runs (89 atoms): 586 to 1,431 s each on 16 vCPUs (AMD EPYC, Intel Xeon)."]}